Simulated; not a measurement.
{"formula": "LaFe5As3", "space_group": "Cmcm", "property": "relaxed structure and formation energy", "method": {"name": "r²SCAN", "program": "dft", "known_error": "On magnetic metals in our tests, it missed measured formation enthalpies by 0.08 eV per atom and volumes by 2% on average. Its competing phases and elements may have used any of our builds. Put on one zero, their energies agreed within 0.13 meV per atom in nine of ten, but about one magnetic run in fifty ended in another state."}, "notes": ["The hull is built from a list of measured and predicted phases of these elements, in the same method. Most of those were relaxed by a learned potential and then loosely by DFT, which in a few left the potential's cell as it was.", "In our tests the cohesive energies of 22 transition metals missed by 0.4 eV per atom on average, and a compound carries its elements' errors in proportion.", "The states at the Fermi level are averaged over about 0.1 eV.", "A label such as Fe1 counts that element's sites, in the structure's order.", "Our list of phases has no other structure of this formula, so none was compared.", "r²SCAN puts the magnetic metals Cr, Fe and Co too low in energy beside many of their compounds, so one that has been made can seem unstable, most of all where that element is among its competing phases. In our tests, the formation energies of CoSb, Co₂P, Zr₂Co, HfCo₂, FeGe, FeSi and Cr₃Si lay about 0.1 to 0.2 eV per atom above measured ones, but those of Pt's alloys with Cr or Fe (CrPt₃, FePt, FePt₃ and Fe₃Pt) lay about as far below.", "r²SCAN can give a metal moments that are too large, or that the real one lacks, and can choose the wrong order."], "structure": {"cell": {"a": 3.857, "b": 12.366, "c": 12.144}, "sites": [["La", "4c", 0, 0.1512, 0.25], ["Fe", "4a", 0, 0, 0], ["Fe", "8f", 0, 0.188, 0.554], ["Fe", "8f", 0, 0.4308, 0.142], ["As", "4c", 0, 0.8657, 0.25], ["As", "8f", 0, 0.3828, 0.5592]], "relaxed_in": "r²SCAN", "before_relaxation": {"source": "a guess, made by putting other elements into a known structure and scaling its cell", "space_group": "Cmcm", "cell": {"a": 3.816, "b": 12.423, "c": 11.936}, "sites": [["La", "4c", 0, 0.1598, 0.25], ["Fe", "4a", 0, 0, 0], ["Fe", "8f", 0, 0.1947, 0.5635], ["Fe", "8f", 0, 0.4444, 0.1439], ["As", "4c", 0, 0.8808, 0.25], ["As", "8f", 0, 0.381, 0.5489]]}}, "values": {"formation_energy_eV_per_atom": -0.401, "energy_above_hull_meV_per_atom": 60, "cohesive_energy_eV_per_atom": 4.39, "band_gap_eV": 0.0, "states_at_fermi_level_per_eV_per_atom": 0.45, "unenhanced_sommerfeld_coefficient_mJ_per_K2_per_mol_of_atoms": 1.07, "density_g_per_cm3": 7.37, "volume_Å3_per_atom": 16.09, "magnetic_order": "ferromagnetic", "kind_of_order_is_decided_in_this_method": true, "net_moment_μB_per_formula_unit": 13.38, "dimensions_of_bonding": 3, "is_polar": false, "nearest_neighbours_Å": {"Fe–As": 2.41, "Fe–Fe": 2.42, "La–As": 3.04}, "neighbours": {"La": "7 As (4 at 3.04, 2 at 3.28 and 1 at 3.53 Å), 14 Fe at 3.57 to 3.72 Å and 2 La at 3.86 Å", "Fe1": "6 Fe (2 at 2.42 and 4 at 2.72 Å) and 4 As at 2.52 Å", "Fe2": "4 As (1 at 2.41, 1 at 2.47 and 2 at 2.52 Å) and 5 Fe (1 at 2.42, 2 at 2.65 and 2 at 2.79 Å) [FeAs₄ tetrahedron, angles 100 to 116°]", "Fe3": "4 As (2 at 2.47, 1 at 2.51 and 1 at 2.52 Å), 5 Fe (1 at 2.62, 2 at 2.65 and 2 at 2.72 Å) and 2 La at 3.59 Å", "As1": "6 Fe at 2.47 Å and 3 La (2 at 3.28 and 1 at 3.53 Å)", "As2": "7 Fe (1 at 2.41, 1 at 2.51 and 5 at 2.52 Å) and 2 La at 3.04 Å"}, "lowest_mixture_of_other_formulas": [{"formula": "FeAs", "space_group": "Pnma", "share_of_atoms": 0.393, "formation_energy_eV_per_atom": -0.105, "structure_is_from": "the Materials Project"}, {"formula": "Fe14As", "space_group": "P-1", "share_of_atoms": 0.385, "formation_energy_eV_per_atom": -0.029, "structure_is_from": "our own calculations"}, {"formula": "LaAs", "space_group": "Fm-3m", "share_of_atoms": 0.222, "formation_energy_eV_per_atom": -1.838, "structure_is_from": "the Materials Project"}], "energy_above_that_mixture_meV_per_atom": 60}, "notes_on_the_results": {"notes": ["DFT reaches this structure both by itself and after a learned potential has taken the relaxation's first steps. No distortion of lower symmetry was looked for, except any that an order of spins or orbitals brings, so the crystal may be unstable against one.", "Through its 7 As, La shares faces with 2 La, edges with 14 Fe, and corners with 4 La and 18 Fe. Through its 4 As, Fe1 shares edges with 2 La and 8 Fe, and corners with 4 La and 8 Fe (Fe–As–Fe 125 to 129°). Through its 4 As, Fe2 shares edges with 3 La and 5 Fe, and corners with 3 La and 13 Fe (Fe–As–Fe 100 to 158°). Through its 4 As, Fe3 shares edges with 3 La and 6 Fe, and corners with 4 La and 10 Fe (Fe–As–Fe 102 to 158°).", "The formation energy is relative to double hcp La, ferromagnetic bcc Fe and black As (not its usual form)."]}, "run_times": {"relaxation_and_ground_state": ["The learned potential PET-OMat, first guess at the structure, which DFT may not use (18 atoms): 12 s on 4 vCPUs (AMD EPYC).", "r²SCAN single point, 3 runs (18 atoms): from 25 s (40 k-points, spin-polarised) to 29 s (180 k-points, light settings) on 4 vCPUs (Intel Xeon), summing to 79 s.", "r²SCAN single point, 35 runs (spin-polarised): from 11 s (18 atoms, 180 k-points, light settings) to 1.8 min (72 atoms, 48 k-points, light settings) on 16 vCPUs, summing to 25 min.", "r²SCAN relaxation, 10 runs (spin-polarised): from 19 s (18 atoms, 180 k-points, 2 steps) to 6.8 min (72 atoms, 45 k-points, 7 steps) on 16 vCPUs, summing to 19 min.", "r²SCAN single point with band energies (18 atoms, 324 k-points, bands at 147 k-points, spin-polarised): 84 s on 16 vCPUs (Intel Xeon).", "Together these used 12 vCPU-hours."]}}